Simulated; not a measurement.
{"formula": "CsPbCrF6", "space_group": "Imma", "property": "refractive index and optical absorption", "method": {"name": "r²SCAN+U by independent particles, moved to HSE06's gap, without excitons, local fields, phonons or spin–orbit coupling", "program": "dft", "known_error": "We have no test on magnets, and in our tests on 54 other crystals with direct gaps over 1.2 eV, it missed the refractive index measured below the gap by 3% on average."}, "notes": ["In a magnet one shift for all transitions is crude, and those within an ion's own shell, which colour many such crystals, are missing. If p, d or f levels of Pb form a band edge, spin–orbit coupling mixes them, which can brighten a weak or forbidden transition, though not one that parity forbids, and can shrink the spread between polarisations.", "The onsets share the error of HSE06's gap. In our tests on 44 magnetic insulators of 3d metals, HSE06 missed the measured gap, mostly an edge of absorption, by 0.7 eV on average, and was usually too wide.", "The remaining notes are on the crystal's structure and ground state.", "In our tests on five chlorides and bromides, the gap in r²SCAN with a U was up to 1.5 eV too narrow. We have tested no fluoride, whose gap may be several eV too narrow.", "r²SCAN+U can choose the wrong magnetic order, or give one to a crystal that really has none."], "structure": {"cell": {"a": 7.504, "b": 8.174, "c": 10.475}, "sites": [["Cs", "4e", 0, 0.25, 0.598], ["Pb", "4a", 0, 0, 0], ["Cr", "4c", 0.25, 0.25, 0.25], ["F", "4e", 0, 0.25, 0.2036], ["F", "4e", 0, 0.25, 0.8821], ["F", "16j", 0.2223, 0.0857, 0.3771]], "relaxed_in": "r²SCAN+U (U = 1 eV on Cr)", "starting_structure": "a calculated one from the Alexandria database"}, "values": {"refractive_index_at_long_wavelengths": 1.6, "electronic_permittivity": 2.55, "refractive_index_at_589_nm": 1.61, "refractive_index_at_589_nm_by_polarisation": {"along a": 1.6, "along b": 1.63, "along c": 1.62}, "birefringence_at_long_wavelengths": 0.031, "birefringence_at_589_nm": 0.034, "abbe_number": 51, "onset_of_direct_absorption_at_1_per_μm_eV": 5.88, "onset_above_band_gap_eV": 1.06, "onset_of_direct_absorption_at_10_per_μm_eV": 6.88, "direct_absorption_at_589_nm_per_μm": 0, "efficiency_of_an_ideal_solar_cell_0.5_μm_thick_by_direct_absorption_percent": 0.0}, "ground_state": {"method": "r²SCAN+U", "program": "dft", "energy_above_hull_meV_per_atom": 9, "magnetic_order": "antiferromagnetic"}, "notes_on_the_results": {"notes": ["Every transition is moved up by 1.49 eV, which makes the least direct gap 5.00 eV, as in HSE06. The band gap in HSE06 is 4.82 eV, and without phonons nothing is absorbed between the two.", "The transition across r²SCAN+U's least direct gap, at Γ, is forbidden or nearly so: its Kane energy 2|p|²/m is under 0.01 eV. The first transition at that point whose mean Kane energy is 1 eV or more lies 2.43 eV higher.", "Direct absorption that is under 1 per μm, but can still matter in a thick piece, begins at the least direct gap of 5.00 eV.", "Some polarisation reaches 1 per μm at 5.84 eV, and at 6.01 eV all of them do, a spread of 0.17 eV. By axis, it is first reached at 5.84 eV along a, 6.01 eV along b and 5.89 eV along c.", "Up to 12 eV, the mean ε₂, smoothed by 0.1 eV, has peaks of 3.7 at 9.2 eV and 3.0 at 10.5 eV."]}, "run_times": {"this_property": ["HSE06 single point with band energies (18 atoms, 16 k-points, bands at 3 k-points, spin-polarised): 21 s on 16 vCPUs (AMD EPYC).", "r²SCAN+U single point with independent-particle optics (18 atoms, 5×5×5 k-mesh, 153 bands, k·p interpolation between the k-points, spin-polarised): 51 s on 16 vCPUs (AMD EPYC).", "r²SCAN+U single point with independent-particle optics (18 atoms, 5×5×5 k-mesh, 1 k-point for the optics, 45 empty bands, spin-polarised): 56 s on 16 vCPUs (Intel Xeon).", "Together these used 34 vCPU-minutes."]}}